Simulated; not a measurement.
{"formula": "Sr6Fe5O15", "space_group": "P1", "property": "surface energy and band edges", "of": {"face": "(1 0 0)", "terminations": ["half a plane of O, with Sr at 0.24 Å beneath it as cut", "half a plane of O, with O at 0.67 Å beneath it as cut"]}, "method": {"name": "r²SCAN+U (U = 2.5 eV on Fe) on a slab", "program": "dft"}, "notes": ["The cut leaves half of one plane on each side, and a face that ends in a whole plane can have very different values.", "The slab's two sides differ, so its energy and stress are their means, and any pair of numbers is in the order of the terminations.", "In the slab's middle, the orbitals that have a U started from the crystal's own filling. Near its faces they went on from a thinner slab's, which had started from that too. The free atoms were slightly shaken. The outer ions' other fillings weren't searched, and one may lie lower.", "The slab is bare and stoichiometric. A learned potential (PET-OMat) chose its cut and starting positions, from which r²SCAN+U relaxed it, with its middle held.", "The remaining notes are on the crystal's structure and ground state.", "In our tests on oxides, the gap in r²SCAN with a U missed measured ones by 0.5 eV on average, and was about as often too wide as too narrow.", "r²SCAN+U can choose the wrong magnetic order, or give one to a crystal that really has none.", "With a U, an order of the d orbitals can distort a crystal far more than it really does."], "caution": "Some of these results are doubtful; see the notes after them.", "structure": {"cell": {"a": 7.008, "b": 7.026, "c": 7.058, "alpha": 87.22, "beta": 86.62, "gamma": 87.08}, "sites": [["Sr", "1a", 0, 0, 0], ["Sr", "1a", 0.1242, 0.5338, 0.8096], ["Sr", "1a", 0.2847, 0.3547, 0.3556], ["Sr", "1a", 0.4597, 0.8497, 0.1742], ["Sr", "1a", 0.6401, 0.7094, 0.6351], ["Sr", "1a", 0.8247, 0.1796, 0.4984], ["Fe", "1a", 0.0437, 0.7521, 0.4067], ["Fe", "1a", 0.2386, 0.9519, 0.5923], ["Fe", "1a", 0.4385, 0.1537, 0.7956], ["Fe", "1a", 0.6428, 0.361, 0.9936], ["Fe", "1a", 0.8445, 0.5603, 0.1982], ["O", "1a", 0.1006, 0.6398, 0.1453], ["O", "1a", 0.1438, 0.0167, 0.3359], ["O", "1a", 0.183, 0.203, 0.7189], ["O", "1a", 0.3071, 0.6959, 0.4956], ["O", "1a", 0.3599, 0.8974, 0.8477], ["O", "1a", 0.3915, 0.2174, 0.0446], ["O", "1a", 0.4941, 0.0746, 0.5397], ["O", "1a", 0.4961, 0.4011, 0.7439], ["O", "1a", 0.5924, 0.4904, 0.2489], ["O", "1a", 0.6911, 0.1109, 0.8583], ["O", "1a", 0.7659, 0.6006, 0.9295], ["O", "1a", 0.789, 0.8125, 0.2848], ["O", "1a", 0.8932, 0.3068, 0.1333], ["O", "1a", 0.9439, 0.5016, 0.4873], ["O", "1a", 0.9796, 0.8632, 0.6603]], "relaxed_in": "r²SCAN+U (U = 2.5 eV on Fe)", "starting_structure": "a guess, made by putting other elements into another crystal's structure, and relaxing or resizing it with learned potentials", "slab": {"atoms": 78, "thickness_A": 21.0, "surface_cell": {"a": 7.03, "b": 7.06, "gamma": 92.8}}}, "values": {"mean_surface_energy_J_per_m2": null, "ionisation_energy_eV": null, "electron_affinity_eV": null}, "ground_state": {"method": "r²SCAN+U", "program": "dft", "energy_above_hull_meV_per_atom": 94, "magnetic_order": "ferrimagnetic", "kind_of_order_is_decided_in_this_method": false}, "notes_on_the_results": {"notes": ["Those differ slightly, which adds to the error of any difference between the runs, and can by itself fail a check.", "The slab, or the cell that it's set against, may not have kept the crystal's state of spins and orbitals, since the slab has under a quarter of that cell's gap. So its figures are unreliable, and none is given as a value.", "The cut breaks 16.2 Sr–O (2.46 to 2.78 Å) and 6.1 Fe–O (1.82 to 2.08 Å) bonds per nm², besides 6.1 Sr–O (3.18 to 3.23 Å) contacts, for the two new faces together.", "The remaining notes are on the crystal's structure and ground state.", "The crystal's relaxation began in space group R32 with 26 atoms in the primitive cell, and didn't keep that symmetry.", "The magnetic order is undecided, since the states that were compared may fill their orbitals differently."], "on_the_method": {"known_error": "None applies, since it gives no value."}}, "run_times": {"this_property": ["The learned potential PET-OMat, first guess at the structure, which DFT may not use (26 atoms): 11 s on 4 vCPUs (Intel Xeon).", "The learned potential PET-OMat, screening and relaxations of candidate slabs, 6 runs: from 85 s (at most 96 atoms, 1 face) to 6.7 min (at most 96 atoms, 12 faces) on 16 vCPUs (AMD EPYC), summing to 17 min.", "r²SCAN+U single point, 22 runs (spin-polarised): from 32 s (26 atoms, 80 k-points) to 37 min (104 atoms, 48 k-points, cell with vacuum) on 16 vCPUs, summing to 2.6 h.", "r²SCAN+U single point, with its SCF unconverged, 3 runs (78 atoms, 64 k-points, spin-polarised, cell with vacuum): 71 min to 2.1 h each on 32 vCPUs, summing to 5.0 h.", "r²SCAN+U single point, with its SCF unconverged, 4 runs (78 atoms, 16 k-points, spin-polarised, cell with vacuum): 65 to 92 min each on 16 vCPUs, summing to 4.9 h.", "r²SCAN+U single point, out of memory, 5 runs (78 atoms, spin-polarised, cell with vacuum): from 3 s (16 k-points) to 31 s (64 k-points) on 32 vCPUs, summing to 79 s.", "r²SCAN+U single point, 4 runs (78 atoms, spin-polarised, cell with vacuum): from 66 min (64 k-points) to 4.1 h (16 k-points) on 32 vCPUs (Intel Xeon), summing to 9.5 h.", "r²SCAN+U single point (78 atoms, 16 k-points, spin-polarised, cell with vacuum): 47 min on 16 vCPUs (AMD EPYC).", "r²SCAN+U relaxation in a fixed cell, 5 runs (spin-polarised): from 77 s (26 atoms, 80 k-points, 7 steps) to 23 min (78 atoms, 36 k-points, cell with vacuum, 14 steps) on 16 vCPUs, summing to 47 min.", "r²SCAN+U single point with band energies, 3 runs (spin-polarised): from 18 s (26 atoms, 3×3×3 k-mesh, bands at 1 k-point) to 13 min (78 atoms, 64 k-points, bands at 20 k-points, cell with vacuum) on 16 vCPUs (AMD EPYC), summing to 14 min.", "HSE06 single point with band energies (26 atoms, 3×3×3 k-mesh, bands at 4 k-points, spin-polarised): 2.1 min on 16 vCPUs (AMD EPYC).", "HSE06 single point, with its SCF unconverged (52 atoms, 9 k-points, spin-polarised, cell with vacuum): 6.1 min on 16 vCPUs (AMD EPYC).", "HSE06 single point (52 atoms, 9 k-points, spin-polarised, cell with vacuum): 5.1 h on 16 vCPUs (Intel Xeon).", "Together these used 699 vCPU-hours.", "These runs were for 9 cuts of its faces together."]}}